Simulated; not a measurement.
{"material": "amorphous SiO₂/largely crystalline HfO₂ with an oxide layer of 75% Be and 25% Ti", "family": "dipole layers between amorphous silica and largely crystalline hafnia", "design": {"dopant": "Ti", "codopant": "Be", "share": 75}, "added_cations_1e14_per_cm2": {"Be": 5.44, "Ti": 1.81}, "method": "Learned potentials made this structure. NEP89 quenched the two films, and PET-MAD relaxed them, and then, with every mass set to 25 u, melted the middle of the stack at 5000 K, held it at 3200 K for 4.5 ps, cooled it to 1400 K in 9 ps and then to 100 K, and relaxed it. r²SCAN at 500 eV (PAW, Γ point, dipole correction) then relaxed it for up to 12 steps, towards 0.12 eV/Å. Atoms tagged 0 stayed where the potentials put them, and those tagged 2 moved as one body. The undoped stacks' and crystalline oxides' values were calculated beforehand in the DFT code, with the same PAW files. A threshold shift is the vacuum step of a blank, which is the same stack with a layer of HfO₂, less this stack's.", "check_against_measurements": "This method missed its check: for six elements, differences between mean shifts were 0.32 V off, where 0.25 was allowed and predicting no change gives 0.44. That supports a large change's direction, and not its size. The other quantities are unchecked. No measured shift was compared for Be. Measured with Ti alone, in other stacks: about +0.25 V for 1 nm of its oxide (Maeng et al., Applied Physics Letters 96, 082905, 2010).", "limits": "There is no silicon channel, gate metal or fixed charge, and the layer was put at the interface by hand. The potentials have no explicit long-range electrostatics. PET-MAD's energies favour large dipoles more than r²SCAN's do, so it probably exaggerates differences between layers. The slab's free faces can set its gap. The melt's height is fixed by an assumed volume for each oxide, which the added thickness mostly repeats.", "note": "This is one small glass. Its step scatters from glass to glass by 0.6 to 1.2 V, depending on the layer, so only the mean of many is a prediction. A state's shares are as the DFT code divides it among the atoms, and another division would give other shares.", "zero_of_the_shifts": "The blank only adds HfO₂ to HfO₂, which should shift nothing, yet its vacuum step lies 0.26 ± 0.05 V from that of the stack with no layer, for an unknown cause. So the zero of these shifts is unsure by about that much, and those from the blank were mostly more negative than the measured ones.", "threshold_shift_of_all_cells_V": {"mean": 0.125, "standard_error": 0.074, "cells": 128, "mean_from_the_stack_with_no_layer": 0.389}, "r2SCAN": {"vacuum_step_hafnia_less_silica_eV": -1.919, "slab_gap_eV": 2.318, "highest_filled_state_shares": {"O": 0.95, "Si": 0.03, "Hf": 0.0, "Be": 0.02, "Ti": 0.0}, "lowest_empty_state_shares": {"O": 0.19, "Si": 0.0, "Hf": 0.05, "Be": 0.0, "Ti": 0.76}, "threshold_shift_V": 0.458, "largest_force_left_eV_per_angstrom": 0.086, "dopants": {"Be": {"effective_coordination_number": 3.43, "oxygen_bond_angstrom": 1.615, "share_of_its_oxygens_on_Si": 0.5, "share_of_its_oxygens_on_Hf": 0.5}, "Ti": {"effective_coordination_number": 4.47, "oxygen_bond_angstrom": 1.899, "share_of_its_oxygens_on_Si": 0.1, "share_of_its_oxygens_on_Hf": 0.9}}, "Si_O_Si_bridges": 43, "oxygens_on_one_Si": 10, "O_O_bonds": 0}, "structure_from_the_learned_potentials": {"cell_angstrom": [10.5, 10.5, 28.0], "elements": "O Si O O O O O O O O O O O Si Si Si O O Si Si O O O O Si Si O Si Si O Si O Si O O O O Si O Si Si O O O Si O O O O O Si O O O O O O O Si O Si O Si O O Si Si Si Si O O O Hf O O Hf Hf O O O O O O O O O O O O Hf O O O Hf O Hf O O O O O O Hf O Hf O O Hf Hf Hf O O Hf O O O Hf Hf O O O O Hf O Hf Hf O Hf O Hf O Hf O O Hf Hf O O O Hf O O O Hf O O Be O O O O Be O Be Ti Be O Ti O Be Be O", "tags": "011001110001000011001101111100011001001110000010100101100001111000110011111211222221112122211112112122211122112122221122112121221122211222111212111111111111111111", "positions_angstrom": [[9.02, 7.674, 6.171], [8.317, 7.494, 12.165], [2.259, 4.848, 9.81], [6.569, 7.898, 8.78], [5.704, 0.952, 7.822], [3.492, 7.995, 11.187], [7.852, 5.952, 12.376], [2.665, 1.566, 10.083], [7.184, 9.766, 6.233], [5.627, 4.313, 5.605], [6.888, 3.154, 7.489], [0.396, 1.702, 13.667], [9.786, 10.264, 6.13], [10.114, 6.482, 6.509], [3.222, 9.884, 6.451], [6.782, 3.162, 5.861], [6.792, 6.736, 15.414], [3.814, 8.081, 15.4], [4.653, 4.762, 6.87], [9.652, 3.538, 6.145], [5.494, 6.245, 10.442], [1.327, 8.921, 12.561], [3.261, 10.345, 8.003], [5.923, 2.533, 9.84], [7.986, 4.384, 12.85], [1.184, 5.993, 9.525], [1.784, 9.679, 10.086], [0.251, 8.531, 13.729], [9.175, 4.836, 8.767], [6.327, 1.685, 5.37], [5.993, 0.391, 6.298], [7.309, 10.035, 10.288], [1.928, 8.427, 11.092], [0.166, 2.249, 6.004], [3.303, 5.57, 6.446], [1.739, 3.266, 11.969], [5.41, 5.811, 7.836], [2.508, 6.942, 6.863], [6.188, 0.955, 12.05], [5.892, 2.439, 11.442], [7.792, 8.741, 9.473], [2.224, 7.022, 8.455], [3.272, 8.268, 6.37], [9.987, 6.098, 8.101], [8.67, 9.215, 6.661], [1.891, 0.118, 5.829], [8.536, 7.774, 10.574], [4.352, 3.371, 7.707], [8.76, 0.577, 12.352], [10.084, 5.055, 5.698], [0.534, 0.724, 6.533], [10.265, 4.911, 9.979], [1.067, 7.062, 6.151], [2.859, 1.019, 12.835], [6.995, 3.51, 11.904], [8.748, 9.251, 8.283], [8.274, 3.358, 5.289], [9.363, 3.619, 7.728], [5.638, 2.512, 8.295], [4.335, 2.813, 11.763], [7.433, 10.381, 11.872], [7.365, 4.209, 14.327], [0.49, 3.266, 13.167], [4.597, 10.316, 5.73], [0.81, 0.624, 8.162], [6.348, 6.304, 9.036], [2.904, 2.066, 11.624], [4.399, 6.681, 11.615], [2.168, 0.381, 9.052], [7.698, 5.417, 9.031], [7.314, 8.808, 12.616], [0.993, 7.16, 10.66], [0.365, 7.596, 17.231], [9.644, 7.548, 13.084], [7.511, 8.863, 19.117], [2.108, 0.854, 22.278], [1.855, 10.302, 18.617], [5.222, 7.119, 12.954], [3.857, 7.253, 22.71], [3.857, 10.06, 22.65], [7.356, 10.062, 22.658], [7.359, 2.003, 22.709], [3.858, 4.81, 22.656], [5.091, 0.664, 17.253], [7.45, 3.869, 19.068], [3.64, 6.224, 18.972], [9.098, 4.857, 20.702], [3.406, 5.516, 12.054], [9.106, 7.578, 20.894], [9.107, 0.856, 22.28], [5.606, 10.105, 20.697], [5.204, 10.234, 14.32], [0.25, 3.79, 18.981], [5.824, 9.897, 18.589], [0.247, 8.797, 18.996], [2.108, 6.105, 22.283], [9.235, 8.94, 16.843], [7.229, 6.281, 18.302], [9.096, 10.106, 20.696], [7.459, 0.507, 17.685], [7.355, 4.812, 22.664], [5.606, 4.856, 20.701], [5.609, 0.855, 22.282], [5.811, 3.567, 16.913], [5.63, 4.915, 18.578], [3.874, 9.082, 19.015], [3.857, 2.001, 22.708], [0.358, 3.441, 21.182], [5.798, 4.871, 15.358], [2.067, 4.922, 18.569], [2.105, 4.852, 20.7], [9.943, 9.814, 14.323], [3.859, 8.69, 21.179], [2.108, 2.326, 20.891], [5.608, 7.578, 20.897], [2.105, 10.101, 20.695], [3.826, 7.574, 17.473], [9.147, 5.051, 18.654], [0.355, 10.06, 22.648], [0.358, 7.253, 22.708], [2.79, 1.356, 18.109], [7.221, 9.233, 15.506], [0.358, 8.69, 21.178], [2.088, 8.877, 17.131], [7.358, 3.446, 21.185], [9.092, 10.2, 18.535], [7.359, 7.254, 22.711], [3.858, 3.442, 21.182], [9.216, 6.345, 16.905], [6.44, 0.741, 15.653], [0.359, 2.001, 22.707], [9.106, 6.107, 22.286], [5.61, 2.328, 20.896], [9.528, 3.811, 12.735], [5.599, 8.279, 14.476], [5.609, 6.106, 22.286], [9.108, 2.33, 20.894], [0.356, 4.811, 22.653], [5.732, 8.319, 17.355], [4.013, 2.404, 17.058], [3.946, 3.637, 18.949], [2.108, 7.575, 20.893], [0.166, 0.821, 18.41], [7.357, 8.695, 21.182], [2.419, 3.763, 16.74], [4.579, 1.923, 15.145], [1.683, 0.721, 13.834], [8.325, 0.947, 15.025], [2.045, 6.248, 16.792], [3.955, 4.779, 14.641], [0.441, 6.238, 18.752], [9.392, 0.77, 13.755], [1.077, 4.296, 14.28], [8.738, 9.841, 15.405], [2.362, 4.972, 15.372], [3.866, 0.643, 14.365], [2.469, 10.457, 14.92], [7.59, 7.509, 16.925], [4.91, 5.88, 16.91], [2.409, 8.964, 15.444], [2.524, 4.64, 11.261], [1.04, 7.952, 15.032]]}, "structure_after_r2SCAN": {"cell_angstrom": [10.5, 10.5, 28.0], "elements": "O Si O O O O O O O O O O O Si Si Si O O Si Si O O O O Si Si O Si Si O Si O Si O O O O Si O Si Si O O O Si O O O O O Si O O O O O O O Si O Si O Si O O Si Si Si Si O O O Hf O O Hf Hf O O O O O O O O O O O O Hf O O O Hf O Hf O O O O O O Hf O Hf O O Hf Hf Hf O O Hf O O O Hf Hf O O O O Hf O Hf Hf O Hf O Hf O Hf O O Hf Hf O O O Hf O O O Hf O O Be O O O O Be O Be Ti Be O Ti O Be Be O", "tags": "011001110001000011001101111100011001001110000010100101100001111000110011111211222221112122211112112122211122112122221122112121221122211222111212111111111111111111", "positions_angstrom": [[9.02, 7.674, 6.171], [8.365, 7.511, 12.119], [2.245, 4.826, 9.74], [6.569, 7.898, 8.78], [5.704, 0.952, 7.822], [3.542, 8.003, 11.137], [7.906, 5.971, 12.327], [2.705, 1.566, 10.053], [7.184, 9.766, 6.233], [5.627, 4.313, 5.605], [6.888, 3.154, 7.489], [0.453, 1.714, 13.587], [9.786, 10.264, 6.13], [10.114, 6.482, 6.509], [3.222, 9.884, 6.451], [6.782, 3.162, 5.861], [6.886, 6.75, 15.284], [3.856, 8.077, 15.261], [4.653, 4.762, 6.87], [9.652, 3.538, 6.145], [5.51, 6.216, 10.436], [1.406, 8.921, 12.515], [3.261, 10.345, 8.003], [5.974, 2.522, 9.829], [8.059, 4.407, 12.785], [1.176, 5.989, 9.501], [1.79, 9.679, 10.073], [0.312, 8.54, 13.65], [9.175, 4.836, 8.767], [6.327, 1.685, 5.37], [5.993, 0.391, 6.298], [7.264, 10.037, 10.256], [1.972, 8.415, 11.046], [0.166, 2.249, 6.004], [3.303, 5.57, 6.446], [1.79, 3.265, 11.902], [5.41, 5.811, 7.836], [2.508, 6.942, 6.863], [6.285, 0.999, 12.066], [5.945, 2.458, 11.423], [7.784, 8.748, 9.455], [2.224, 7.022, 8.455], [3.272, 8.268, 6.37], [9.987, 6.098, 8.101], [8.67, 9.215, 6.661], [1.891, 0.118, 5.829], [8.57, 7.8, 10.535], [4.352, 3.371, 7.707], [8.868, 0.549, 12.212], [10.084, 5.055, 5.698], [0.534, 0.724, 6.533], [10.259, 4.921, 9.979], [1.067, 7.062, 6.151], [2.912, 1.023, 12.783], [7.025, 3.553, 11.872], [8.748, 9.251, 8.283], [8.274, 3.358, 5.289], [9.363, 3.619, 7.728], [5.638, 2.512, 8.295], [4.385, 2.823, 11.732], [7.491, 10.394, 11.818], [7.497, 4.218, 14.283], [0.54, 3.273, 13.078], [4.597, 10.316, 5.73], [0.81, 0.624, 8.162], [6.348, 6.304, 9.036], [2.961, 2.073, 11.578], [4.416, 6.675, 11.582], [2.168, 0.381, 9.052], [7.698, 5.417, 9.031], [7.363, 8.822, 12.577], [1.023, 7.149, 10.65], [0.446, 7.612, 17.077], [9.698, 7.559, 13.026], [7.602, 8.876, 18.928], [2.205, 0.88, 22.097], [1.947, 10.322, 18.439], [5.264, 7.081, 12.913], [3.954, 7.278, 22.529], [3.954, 10.086, 22.47], [7.453, 10.087, 22.477], [7.456, 2.029, 22.528], [3.955, 4.836, 22.475], [5.198, 0.704, 17.109], [7.551, 3.876, 18.891], [3.73, 6.234, 18.817], [9.195, 4.883, 20.521], [3.386, 5.533, 11.995], [9.204, 7.604, 20.713], [9.204, 0.882, 22.1], [5.703, 10.131, 20.516], [5.243, 10.229, 14.209], [0.351, 3.799, 18.817], [5.909, 9.902, 18.409], [0.33, 8.822, 18.839], [2.205, 6.13, 22.102], [9.321, 8.959, 16.683], [7.314, 6.295, 18.147], [9.194, 10.131, 20.515], [7.554, 0.523, 17.51], [7.453, 4.838, 22.483], [5.704, 4.882, 20.52], [5.706, 0.881, 22.101], [5.901, 3.583, 16.748], [5.733, 4.922, 18.404], [3.973, 9.09, 18.85], [3.954, 2.026, 22.527], [0.456, 3.467, 21.001], [5.864, 4.893, 15.203], [2.156, 4.931, 18.396], [2.202, 4.878, 20.519], [10.028, 9.841, 14.219], [3.957, 8.716, 20.998], [2.206, 2.352, 20.71], [5.705, 7.603, 20.716], [2.202, 10.127, 20.514], [3.902, 7.576, 17.325], [9.243, 5.044, 18.465], [0.452, 10.086, 22.467], [0.456, 7.278, 22.527], [2.929, 1.37, 18.03], [7.304, 9.266, 15.372], [0.455, 8.715, 20.997], [2.176, 8.878, 16.996], [7.455, 3.472, 21.004], [9.185, 10.233, 18.358], [7.456, 7.28, 22.53], [3.956, 3.467, 21.001], [9.298, 6.37, 16.75], [6.516, 0.774, 15.494], [0.456, 2.027, 22.526], [9.203, 6.133, 22.104], [5.707, 2.354, 20.715], [9.583, 3.811, 12.632], [5.665, 8.3, 14.388], [5.706, 6.132, 22.105], [9.205, 2.355, 20.713], [0.454, 4.837, 22.472], [5.797, 8.335, 17.164], [4.1, 2.419, 16.916], [4.054, 3.654, 18.777], [2.205, 7.601, 20.712], [0.268, 0.816, 18.117], [7.454, 8.721, 21.001], [2.502, 3.755, 16.589], [4.658, 1.942, 14.995], [1.736, 0.739, 13.781], [8.396, 0.972, 14.86], [2.139, 6.244, 16.645], [4.028, 4.74, 14.486], [0.527, 6.244, 18.586], [9.476, 0.779, 13.623], [1.114, 4.31, 14.188], [8.804, 9.881, 15.27], [2.452, 4.971, 15.227], [3.924, 0.652, 14.252], [2.53, 10.482, 14.864], [7.685, 7.532, 16.774], [4.991, 5.887, 16.748], [2.48, 8.972, 15.335], [2.542, 4.642, 11.181], [1.095, 7.956, 14.947]]}, "run_times": ["melt and quench of 2 cells with the learned potential PET-MAD, 64 runs (162 atoms): 3,351 to 7,059 s each on 4 vCPUs (AMD EPYC).", "r²SCAN relaxation, 128 runs (162 atoms): 124 to 1,234 s each on 16 vCPUs (AMD EPYC, Intel Xeon).", "HSE06 single point, 4 runs (162 atoms): 381 to 1,154 s each on 16 vCPUs (AMD EPYC, Intel Xeon)."]}